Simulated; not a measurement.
{"formula": "Ni7Pd", "space_group": "P-6m2", "property": "plasma frequency and Fermi velocity", "method": {"name": "r²SCAN", "program": "The DFT code and BoltzTraP2 26.3.1", "known_error": "In our tests on 28 metals, its plasma frequencies missed the measured ones by 13% in the median and were mostly too high, most of all in the magnets Fe and FeSn, at 1.7 and 2.6 times the measured."}, "notes": ["BoltzTraP2 interpolated the bands from 1120 irreducible k-points. The sums over the Fermi surface are at 300 K, without spin–orbit coupling. The plasma frequency is Drude's, unscreened. All electrons are taken to have one mean free path λ, which isn't calculated. Correlations that make electrons heavier are left out.", "These are the figures of the magnetic order that is given, and can change much with that order.", "The remaining notes are on the crystal's structure and ground state.", "r²SCAN can give a metal moments that are too large, or that the real one lacks, and can choose the wrong order."], "caution": "The crystal's structure or ground state is in some doubt; see the notes after the results.", "values": {"plasma_frequency_eV": 6.22, "rms_fermi_velocity_1e5_m_per_s": 3.53, "resistivity_times_mean_free_path_1e-16_ohm_m2": 5.96, "lowest_plasma_frequency_eV": 5.86, "highest_plasma_frequency_eV": 6.39, "resistivity_times_mean_free_path_along_best_axis_1e-16_ohm_m2": 5.48, "resistivity_times_mean_free_path_along_worst_axis_1e-16_ohm_m2": 7.22, "spin_polarisation_of_current_percent": 29}, "structure": {"cell": {"a": 4.989, "c": 4.154}, "sites": [["Ni", "1a", 0, 0, 0], ["Ni", "3j", 0.5042, 0.4958, 0], ["Ni", "3k", 0.833, 0.167, 0.5], ["Pd", "1d", "1/3", "2/3", 0.5]], "relaxed_in": "r²SCAN", "starting_structure": "a calculated one from the Alexandria database"}, "ground_state": {"method": "r²SCAN", "program": "dft", "energy_above_hull_meV_per_atom": 84, "magnetic_order": "ferromagnetic"}, "notes_on_the_results": {"notes": ["The plasma frequency is 6.39 eV in the ab plane and 5.86 along c, with a root mean square of 6.22.", "The resistivity times λ is 5.48 × 10⁻¹⁶ Ω m² in the ab plane and 7.22 along c, with a harmonic mean of 5.96.", "The mean plasma frequency is 5.00 eV for the majority spin and 3.70 eV for the minority spin, which add in squares. In these sums the two spins have 0.14 and 1.19 states per eV and atom, with root-mean-square velocities of 8.70 and 2.22 × 10⁵ m/s. With one relaxation time, the current's spin polarisation is 29%, in favour of the majority spin.", "The remaining notes are on the crystal's structure and ground state.", "Another structure of this formula, one from Alexandria in space group Fm-3m, lies 43 meV per atom below the crystal."]}, "run_times": {"this_property": ["r²SCAN single point with band energies, 10 runs (8 atoms, 1,200 k-points, spin-polarised): from 22 s (bands at 84 k-points) to 48 s (bands at 320 k-points) on 16 vCPUs (AMD EPYC), summing to 6.0 min.", "BoltzTraP2, band interpolation and Boltzmann transport, 4 runs (8 atoms): from 46 s (21 bands, 84 irreducible k-points) to 52 s (22 bands, 189 irreducible k-points) on 4 vCPUs (AMD EPYC), summing to 3.3 min.", "Together these used 1.8 vCPU-hours."]}}